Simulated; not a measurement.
{"formula": "Ba2MnF6", "space_group": "P-3m1", "property": "magnetocrystalline anisotropy and orbital moments", "method": {"name": "r²SCAN with spin–orbit coupling, in the projected form, by second variation", "program": "dft", "known_error": "On insulators with first-row d³ or high-spin d⁵ ions in our tests, it missed the measured anisotropy by up to 0.35 meV per magnetic atom. On eight of those in the DFT code, second variation missed by up to 0.13 meV, which was half of that crystal's measured value, and gave the wrong sign for one with a tiny anisotropy. r²SCAN has no unique form for spins that can tilt. On 60 random magnets with small cells, in the DFT code but with older PAW data and coarser k-meshes, the spin–orbit part in its multicollinear form, which we trust less, differed from the projected form's by a median of 21%, and had the other sign for 6. In the projected form, second variation came within 10% of self-consistent runs for 56 of the 58 of those that had both."}, "notes": ["These values belong to the calculated collinear order, which may well not be the real one, and another order would have others.", "The anisotropy is for 0 K, and includes the dipolar energy. We haven't tested the orbital moments against measurements.", "The remaining notes are on the crystal's structure and ground state.", "In our tests on five chlorides and bromides, the gap in r²SCAN with a U was up to 1.5 eV too narrow. We have tested no fluoride, whose gap may be several eV too narrow.", "r²SCAN+U can choose the wrong magnetic order, or give one to a crystal that really has none."], "caution": "Some of these results are doubtful; see the notes after them.", "structure": {"cell": {"a": 5.949, "c": 4.426}, "sites": [["Ba", "2d", "1/3", "2/3", 0.2677], ["Mn", "1a", 0, 0, 0], ["F", "6i", 0.1768, 0.8232, 0.7619]], "relaxed_in": "r²SCAN+U (U = 1.7 eV on Mn)", "starting_structure": "a calculated one from the Alexandria database"}, "values": {"anisotropy_constant_MJ_per_m3": 0.019, "anisotropy_energy_meV_per_magnetic_atom": 0.016, "easy_axis": "a", "hard_axis": "[0 −0.01 1]", "direction_is_clear_of_the_known_error": false, "orbital_moments_μB": {"spins along a": {"Mn": 0.002}, "spins along [0.50 1 0.01]": {"Mn": 0.002}}}, "ground_state": {"method": "r²SCAN+U", "program": "dft", "energy_above_hull_meV_per_atom": 12, "magnetic_order": "antiferromagnetic", "kind_of_order_is_decided_in_this_method": false}, "notes_on_the_results": {"notes": ["In the calculated order, spins are opposed in all of the Mn–Mn pairs at 4.43 Å and in 2/3 at 5.95 Å. The real crystal's pattern can be another.", "Spin–orbit coupling is added to the collinear state by second variation. In r²SCAN the spin moments within atomic spheres are Mn ±4.22, F ±0.04 μB. This calculation leaves out the U, so its moments and gap differ from the ground state's. Without spin–orbit coupling, and on a rough k-mesh, the gap is about 4.0 eV.", "The easiest direction comes out as a. Spins along [0.50 1 0.01] cost 0.0159 meV per magnetic atom more, and along [0 −0.01 1], the hardest, 0.0518. The barrier between the first two is K = 0.0188 MJ/m³. K is less than semilocal functionals usually miss by in an insulator, so which direction is easier isn't settled. The order has less symmetry than the crystal, and this is for the domain whose spins are reversed by the shortest step along [110] and kept by that along a.", "In meV per magnetic atom, the energy along [0.50 1 0.01] less that along a is made of +0.0002 from spin–orbit coupling in second variation and +0.0157 from the dipolar fields between the atoms (without a sample's shape). Half the change in each element's spin–orbit energy is Ba +0.0002, Mn +0.0000, F +0.0000. That splits what two elements cause together equally between them, and would add up to the first part if second order were exact.", "Orbital moments are means over a site's atoms, projected on orthogonalised (Löwdin) atomic orbitals, in second variation, and positive where parallel to the atom's spin.", "The dipolar part is summed over the spin density of the run without spin–orbit coupling. It leaves out each atom's field on itself, taking an atom to be all the points that lie nearest to it.", "In its projected form, r²SCAN sees the spin density only along the direction that is being tested, so a tilt of the spins away from that direction has no exchange field.", "The finest k-mesh has 288 points, with a smearing of 0.05 eV. The directions are compared by their free energies at that smearing. The PAW data and the cutoff, of 627 eV, are the defaults of the DFT code.", "The remaining notes are on the crystal's structure and ground state.", "The magnetic order is undecided, since the lowest states are too close to rank with confidence.", "The gap depends on the order: in r²SCAN+U and on the same k-points, another state, with a net moment of 5.0 μB per formula unit, has a gap that is 0.17 eV narrower."]}, "run_times": {"this_property": ["r²SCAN single point (18 atoms, 36 k-points, spin-polarised): 14 s on 4 vCPUs (Intel Xeon).", "NumPy and SciPy, dipolar sum over the spin density: 11 s on 4 vCPUs (Intel Xeon).", "r²SCAN single point with force-theorem magnetic anisotropy, continued from the converged state, 2 runs (18 atoms, 36 k-points, spin-polarised): 49 s and 2.9 min (288-point k-mesh for the non-self-consistent bands) on 4 vCPUs (Intel Xeon).", "Together these used 16 vCPU-minutes."]}}